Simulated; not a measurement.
{"formula": "CePtSb", "space_group": "F-43m", "property": "relaxed structure and formation energy", "method": {"name": "r²SCAN+rVV10", "program": "our DFT code", "known_error": "On compounds with a large volume per atom in our tests, it missed measured formation enthalpies by 0.06 eV per atom and volumes by 1.7% on average. Its competing phases and elements may have used any of our builds. Put on one zero, their energies agreed within 0.13 meV per atom in nine of ten, but about one magnetic run in fifty ended in another state."}, "notes": ["A learned potential took the relaxation's first steps, and DFT finished it. No distortion of lower symmetry was looked for, except any that an order of spins or orbitals brings, so the crystal may be unstable against one.", "The values with spin–orbit coupling rest on a further run, with no atom moved and the spins started along c. All the others leave it out. In our tests on six compounds, our DFT code and VASP differed by 0.01 eV per atom on average in the coupling's effect on the formation energy.", "The hull is built from a list of measured and predicted phases of these elements, in the same method. Most of those were relaxed by a learned potential and then loosely by DFT, which in a few left the potential's cell as it was.", "In our tests the cohesive energies of 22 transition metals missed by 0.4 eV per atom on average, and a compound carries its elements' errors in proportion.", "The formation energy is relative to fcc Ce, fcc Pt and rhombohedral Sb.", "r²SCAN leaves the 4f electron of trivalent Ce at the Fermi level, which can make an insulator a metal. A partly filled 4f shell has several states in r²SCAN, and a calculation can end in one that is up to 0.1 eV per atom above the lowest.", "r²SCAN+rVV10 can choose the wrong magnetic order, or give one to a crystal that really has none.", "The moment on Ce is the spin alone, without the orbital moment, which opposes the spin and is usually larger."], "caution": "Some of these results are doubtful; see the notes after them.", "structure": {"cell": {"a": 6.729}, "sites": [["Ce", "4a", 0, 0, 0], ["Pt", "4c", 0.25, 0.25, 0.25], ["Sb", "4b", 0.5, 0.5, 0.5]], "relaxed_in": "r²SCAN+rVV10", "before_relaxation": {"source": "a calculated one, made by putting other elements into a structure from the Materials Project or the Crystallography Open Database and relaxing it with the learned potential PET-OMat", "space_group": "F-43m", "cell": {"a": 6.749}, "sites": [["Ce", "4a", 0, 0, 0], ["Pt", "4c", 0.25, 0.25, 0.25], ["Sb", "4b", 0.5, 0.5, 0.5]]}}, "values": {"formation_energy_eV_per_atom": -1.218, "energy_above_hull_meV_per_atom": 14, "cohesive_energy_eV_per_atom": 5.64, "band_gap_eV": 0.2, "gap_is_direct": false, "least_direct_gap_eV": 0.32, "density_g_per_cm3": 9.96, "volume_Å3_per_atom": 25.39, "magnetic_order": "ferromagnetic", "kind_of_order_is_decided_in_this_method": false, "net_moment_μB_per_formula_unit": 1.0, "formation_energy_with_spin_orbit_eV_per_atom": -1.197, "band_gap_with_spin_orbit_eV": 0.14, "dimensions_of_bonding": 3, "is_polar": false, "nearest_neighbours_Å": {"Ce–Pt": 2.91, "Pt–Sb": 2.91}, "neighbours": {"Ce": "4 Pt at 2.91 Å and 6 Sb at 3.36 Å", "Pt": "4 Ce at 2.91 Å and 4 Sb at 2.91 Å", "Sb": "4 Pt at 2.91 Å and 6 Ce at 3.36 Å"}, "lowest_mixture_of_other_formulas": [{"formula": "Ce3Pt3Sb4", "space_group": "I-43d", "share_of_atoms": 0.667, "formation_energy_eV_per_atom": -1.165, "structure_is_from": "the Materials Project"}, {"formula": "CePt2", "space_group": "I4/mmm", "share_of_atoms": 0.2, "formation_energy_eV_per_atom": -1.09, "structure_is_by_analogy": true}, {"formula": "CeSb", "space_group": "Fm-3m", "share_of_atoms": 0.133, "formation_energy_eV_per_atom": -1.364, "structure_is_from": "the Materials Project"}], "energy_above_that_mixture_meV_per_atom": -41}, "notes_on_the_results": {"notes": ["The crystal lies 14 meV per atom above another structure of this formula, one built by analogy with a form of NdPtSb, in space group P6_3mc. That structure has a formation energy of −1.232 eV per atom and 24.2 Å³ per atom, and is listed with 6 atoms in its primitive cell. On its own mesh of k-points, that structure's gap is zero in r²SCAN+rVV10 (a full calculation may find another magnetic order, and a gap that differs by about 1 eV).", "The relaxed crystal is itself among the listed phases, one built by analogy with a form of GdPtSb.", "The magnetic order is undecided, since the lowest states are too close to rank with confidence.", "The gap depends on the order: in r²SCAN+rVV10 and on the same k-points, another state, with opposed spins and no net moment, has a gap that is 0.09 eV wider.", "The band gap runs from the top of the valence bands at X in the majority spin to the bottom of the conduction bands at Γ in the other. The least direct gap within one spin lies at X.", "Spin–orbit coupling changes the gap by at most a third, and on average narrows the direct gaps by under a third of the least one, so the bands are taken not to be inverted by it.", "In our tests on intermetallic compounds and pnictides of trivalent Ce, HSE06 closed so narrow a gap in about half, and widened it in most others. So the gap in r²SCAN+rVV10 can be too wide as well as too narrow, and the crystal may be a metal."]}, "run_times": {"relaxation_and_ground_state": ["Our DFT code, r²SCAN+rVV10 single point, 9 runs: from 5 s (3 atoms, 6×6×6 k-mesh, light settings) to 24 s (6 atoms, 256 k-points, spin-polarised) on 4 vCPUs, summing to 99 s.", "Our DFT code, r²SCAN+rVV10 relaxation (3 atoms, 6×6×6 k-mesh, spin-polarised, 4 steps): 9 s on 4 vCPUs (AMD EPYC).", "Our DFT code, r²SCAN+rVV10 single point with band energies, 3 runs (3 atoms, spin-polarised): from 7 s (6×6×6 k-mesh, bands at 14 k-points) to 12 s (8×8×8 k-mesh, bands at 68 k-points) on 4 vCPUs, summing to 27 s.", "Our DFT code, r²SCAN+rVV10+SOC single point with band energies, 2 runs (3 atoms, 6×6×6 k-mesh): 16 s (bands at 14 k-points) and 20 s (with a search for the band edges over many further k-points) on 4 vCPUs (Intel Xeon).", "Together these used 11 vCPU-minutes."]}}